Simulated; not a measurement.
{"material": "amorphous SiO₂/largely crystalline HfO₂ with an oxide layer of 75% Ta and 25% Mg", "family": "dipole layers between amorphous silica and largely crystalline hafnia", "design": {"dopant": "Mg", "codopant": "Ta", "share": 75}, "added_cations_1e14_per_cm2": {"Mg": 1.81, "Ta": 5.44}, "method": "Learned potentials made this structure. NEP89 quenched the two films, and PET-MAD relaxed them, and then, with every mass set to 25 u, melted the middle of the stack at 5000 K, held it at 3200 K for 4.5 ps, cooled it to 1400 K in 9 ps and then to 100 K, and relaxed it. r²SCAN at 500 eV (PAW, Γ point, dipole correction) then relaxed it for up to 12 steps, towards 0.12 eV/Å. Atoms tagged 0 stayed where the potentials put them, and those tagged 2 moved as one body. The undoped stacks' and crystalline oxides' values were calculated beforehand in the DFT code, with the same PAW files. A threshold shift is the vacuum step of a blank, which is the same stack with a layer of HfO₂, less this stack's.", "check_against_measurements": "This method missed its check: for six elements, differences between mean shifts were 0.32 V off, where 0.25 was allowed and predicting no change gives 0.44. That supports a large change's direction, and not its size. The other quantities are unchecked.", "limits": "There is no silicon channel, gate metal or fixed charge, and the layer was put at the interface by hand. The potentials have no explicit long-range electrostatics. PET-MAD's energies favour large dipoles more than r²SCAN's do, so it probably exaggerates differences between layers. The slab's free faces can set its gap. The melt's height is fixed by an assumed volume for each oxide, which the added thickness mostly repeats.", "note": "This is one small glass. Its step scatters from glass to glass by 0.6 to 1.2 V, depending on the layer, so only the mean of many is a prediction. A state's shares are as the DFT code divides it among the atoms, and another division would give other shares.", "zero_of_the_shifts": "The blank only adds HfO₂ to HfO₂, which should shift nothing, yet its vacuum step lies 0.26 ± 0.05 V from that of the stack with no layer, for an unknown cause. So the zero of these shifts is unsure by about that much, and those from the blank were mostly more negative than the measured ones. This layer's mean shift is negative from the blank and positive from the stack with no layer, so the calculation doesn't show which way it moves a threshold.", "threshold_shift_of_all_cells_V": {"mean": -0.148, "standard_error": 0.067, "cells": 127, "mean_from_the_stack_with_no_layer": 0.116}, "r2SCAN": {"vacuum_step_hafnia_less_silica_eV": -1.08, "slab_gap_eV": 3.543, "highest_filled_state_shares": {"O": 0.95, "Si": 0.0, "Hf": 0.05, "Mg": 0.0, "Ta": 0.0}, "lowest_empty_state_shares": {"O": 0.35, "Si": 0.01, "Hf": 0.08, "Mg": 0.0, "Ta": 0.57}, "threshold_shift_V": -0.335, "largest_force_left_eV_per_angstrom": 0.108, "dopants": {"Mg": {"effective_coordination_number": 4.2, "oxygen_bond_angstrom": 2.02, "share_of_its_oxygens_on_Si": 0.14, "share_of_its_oxygens_on_Hf": 0.43}, "Ta": {"effective_coordination_number": 4.87, "oxygen_bond_angstrom": 1.94, "share_of_its_oxygens_on_Si": 0.17, "share_of_its_oxygens_on_Hf": 0.58}}, "Si_O_Si_bridges": 43, "oxygens_on_one_Si": 10, "O_O_bonds": 0}, "structure_from_the_learned_potentials": {"cell_angstrom": [10.5, 10.5, 29.0], "elements": "O O O O O Si Si O Si Si Si O Si Si O O O Si O Si Si O O Si Si Si O O O O O Si O O O O O O O O Si O O O Si O O O O O O O O Si O O O Si Si O Si Si Si O Si O Si O O O O O Hf O O O Hf O Hf O O O O O O O Hf O O O Hf Hf O O O O Hf O O O O O O Hf Hf O Hf O Hf O O Hf O O Hf Hf O O Hf O Hf O Hf O Hf O Hf O O Hf O Hf O O Hf O O O O O O O Hf Hf O Mg Ta Ta O O O O O O O O O O O O Mg Ta Ta O O Ta O O Ta", "tags": "1010110000001111001011010011000100110011101000010101110010110100101101102112222212121122122122212121111111122221112221122112111222121212212112111111111111111111111111111", "positions_angstrom": [[8.411, 6.319, 12.065], [6.463, 9.793, 5.106], [7.205, 4.09, 11.787], [7.145, 3.904, 5.486], [2.392, 5.654, 9.798], [9.366, 0.858, 8.93], [5.062, 9.721, 5.944], [4.737, 3.018, 6.03], [2.286, 0.317, 6.023], [1.471, 7.931, 7.292], [6.609, 5.971, 8.379], [3.157, 4.156, 7.76], [1.106, 8.035, 12.8], [7.91, 5.26, 10.94], [1.52, 8.0, 8.931], [2.201, 8.352, 13.925], [5.326, 6.929, 8.004], [5.747, 4.28, 6.221], [4.966, 4.96, 13.033], [3.699, 2.698, 7.219], [0.221, 0.069, 11.509], [4.962, 3.604, 10.706], [3.79, 0.089, 5.387], [5.663, 3.76, 12.162], [8.681, 3.822, 6.054], [6.807, 9.943, 8.373], [9.967, 10.334, 10.04], [4.171, 1.189, 10.87], [4.597, 8.189, 5.834], [6.177, 4.528, 7.772], [0.676, 4.201, 8.398], [4.073, 2.47, 9.957], [8.748, 3.639, 7.674], [8.982, 10.395, 5.166], [0.309, 6.768, 13.569], [6.832, 5.972, 9.963], [1.889, 9.407, 6.735], [8.011, 6.479, 7.658], [9.739, 2.288, 9.584], [7.728, 0.686, 8.872], [2.154, 4.3, 9.013], [4.516, 2.015, 8.438], [3.145, 0.874, 13.311], [9.978, 0.842, 7.382], [9.97, 1.032, 5.767], [5.452, 10.163, 7.483], [8.366, 7.775, 5.343], [2.532, 3.029, 9.948], [2.732, 6.909, 7.04], [10.321, 1.347, 12.331], [0.962, 0.732, 5.159], [4.179, 0.127, 18.138], [1.818, 0.03, 11.136], [2.445, 7.241, 10.045], [9.45, 2.54, 5.407], [2.49, 1.681, 6.897], [4.028, 7.63, 10.078], [7.912, 9.303, 5.684], [5.126, 8.588, 10.793], [6.197, 9.201, 9.717], [9.066, 6.73, 6.398], [4.846, 5.416, 14.592], [4.341, 6.862, 6.694], [4.889, 5.607, 5.79], [3.245, 0.276, 11.82], [9.337, 5.275, 5.716], [9.72, 3.749, 8.944], [6.103, 8.02, 12.024], [0.046, 7.358, 6.728], [1.787, 7.444, 11.488], [9.177, 4.778, 10.071], [7.828, 9.237, 7.318], [9.593, 9.375, 22.354], [2.047, 3.408, 17.962], [4.633, 4.418, 18.234], [0.206, 0.626, 22.075], [6.924, 7.625, 23.446], [5.773, 2.375, 23.885], [4.334, 2.373, 22.365], [2.965, 9.367, 23.827], [9.439, 9.776, 19.974], [0.521, 5.876, 23.891], [9.847, 4.174, 18.143], [5.774, 5.879, 23.885], [4.535, 7.682, 18.627], [9.275, 0.982, 17.924], [6.925, 4.126, 23.451], [2.964, 5.87, 23.839], [3.61, 9.384, 20.32], [0.206, 4.124, 22.078], [9.59, 2.376, 22.357], [2.889, 7.516, 19.874], [2.928, 0.624, 21.88], [5.453, 4.123, 22.069], [2.965, 2.366, 23.844], [4.012, 8.622, 16.261], [9.592, 5.876, 22.354], [4.196, 5.831, 20.237], [0.521, 2.373, 23.894], [7.147, 4.866, 17.933], [1.374, 5.948, 16.781], [4.187, 2.32, 20.183], [1.313, 0.495, 18.554], [4.656, 1.458, 14.445], [0.209, 6.122, 18.585], [5.967, 1.321, 16.184], [2.351, 7.635, 15.751], [5.455, 7.622, 22.059], [4.336, 5.872, 22.364], [2.931, 7.611, 21.879], [8.212, 2.379, 23.823], [10.458, 9.479, 18.128], [7.002, 2.508, 19.058], [1.124, 8.818, 16.605], [1.673, 7.621, 23.464], [1.672, 4.12, 23.47], [8.181, 4.125, 21.866], [0.034, 9.172, 12.41], [2.162, 4.029, 16.072], [8.181, 0.63, 21.866], [6.922, 0.626, 23.448], [9.378, 2.42, 20.173], [2.995, 0.728, 19.74], [8.212, 9.376, 23.815], [3.057, 3.992, 19.724], [1.641, 2.452, 20.172], [8.036, 0.723, 19.676], [2.929, 4.113, 21.886], [0.522, 9.373, 23.892], [4.338, 9.372, 22.357], [1.812, 5.652, 19.675], [1.674, 0.621, 23.466], [1.133, 8.029, 19.115], [0.209, 7.626, 22.07], [8.192, 4.204, 19.675], [5.773, 9.375, 23.878], [8.213, 5.879, 23.818], [6.61, 7.375, 17.581], [8.183, 7.623, 21.863], [6.846, 10.145, 18.453], [6.779, 5.699, 20.216], [5.451, 0.625, 22.063], [0.35, 2.355, 18.683], [6.098, 3.235, 17.131], [5.332, 7.003, 14.578], [9.277, 4.136, 16.17], [5.252, 9.24, 17.56], [9.1, 6.119, 13.807], [6.67, 9.268, 15.999], [5.629, 2.478, 13.127], [5.775, 4.544, 15.578], [9.183, 4.307, 13.965], [4.136, 9.437, 11.744], [0.486, 3.21, 15.502], [5.563, 10.155, 13.923], [7.966, 2.726, 16.499], [9.534, 5.695, 20.18], [8.623, 0.99, 14.703], [9.047, 9.51, 16.507], [3.3, 5.578, 15.119], [9.908, 2.319, 13.878], [8.122, 7.822, 16.505], [7.901, 0.738, 16.296], [9.339, 7.554, 17.95], [3.64, 2.754, 15.605], [5.719, 5.975, 18.792], [8.814, 6.11, 15.806], [8.009, 7.865, 14.33], [6.218, 8.466, 13.846]]}, "structure_after_r2SCAN": {"cell_angstrom": [10.5, 10.5, 29.0], "elements": "O O O O O Si Si O Si Si Si O Si Si O O O Si O Si Si O O Si Si Si O O O O O Si O O O O O O O O Si O O O Si O O O O O O O O Si O O O Si Si O Si Si Si O Si O Si O O O O O Hf O O O Hf O Hf O O O O O O O Hf O O O Hf Hf O O O O Hf O O O O O O Hf Hf O Hf O Hf O O Hf O O Hf Hf O O Hf O Hf O Hf O Hf O Hf O O Hf O Hf O O Hf O O O O O O O Hf Hf O Mg Ta Ta O O O O O O O O O O O O Mg Ta Ta O O Ta O O Ta", "tags": "1010110000001111001011010011000100110011101000010101110010110100101101102112222212121122122122212121111111122221112221122112111222121212212112111111111111111111111111111", "positions_angstrom": [[8.419, 6.285, 12.045], [6.463, 9.793, 5.106], [7.254, 4.013, 11.709], [7.145, 3.904, 5.486], [2.416, 5.64, 9.788], [9.369, 0.852, 8.925], [5.062, 9.721, 5.944], [4.737, 3.018, 6.03], [2.286, 0.317, 6.023], [1.471, 7.931, 7.292], [6.609, 5.971, 8.379], [3.157, 4.156, 7.76], [1.123, 8.004, 12.761], [7.929, 5.237, 10.914], [1.531, 7.995, 8.927], [2.227, 8.358, 13.865], [5.326, 6.929, 8.004], [5.747, 4.28, 6.221], [5.057, 4.953, 12.943], [3.699, 2.698, 7.219], [0.256, 0.008, 11.462], [4.966, 3.581, 10.666], [3.79, 0.089, 5.387], [5.708, 3.719, 12.097], [8.681, 3.822, 6.054], [6.807, 9.943, 8.373], [10.0, 10.305, 9.993], [4.151, 1.162, 10.853], [4.597, 8.189, 5.834], [6.177, 4.528, 7.772], [0.676, 4.201, 8.398], [4.057, 2.448, 9.951], [8.748, 3.639, 7.674], [8.982, 10.395, 5.166], [0.381, 6.705, 13.518], [6.838, 5.956, 9.96], [1.889, 9.407, 6.735], [8.011, 6.479, 7.658], [9.739, 2.281, 9.581], [7.731, 0.685, 8.875], [2.154, 4.291, 9.009], [4.516, 2.015, 8.438], [3.184, 0.811, 13.306], [9.978, 0.842, 7.382], [9.97, 1.032, 5.767], [5.452, 10.163, 7.483], [8.366, 7.775, 5.343], [2.52, 3.013, 9.941], [2.732, 6.909, 7.04], [10.392, 1.307, 12.259], [0.962, 0.732, 5.159], [4.303, 0.085, 18.018], [1.858, -0.078, 11.123], [2.468, 7.227, 10.022], [9.45, 2.54, 5.407], [2.49, 1.681, 6.897], [4.046, 7.622, 10.06], [7.912, 9.303, 5.684], [5.163, 8.554, 10.78], [6.22, 9.182, 9.704], [9.066, 6.73, 6.398], [4.977, 5.4, 14.505], [4.341, 6.862, 6.694], [4.889, 5.607, 5.79], [3.273, 0.218, 11.813], [9.337, 5.275, 5.716], [9.726, 3.738, 8.936], [6.16, 7.962, 11.973], [0.046, 7.358, 6.728], [1.814, 7.418, 11.46], [9.204, 4.789, 10.046], [7.828, 9.237, 7.318], [9.714, 9.316, 22.234], [2.164, 3.369, 17.851], [4.755, 4.365, 18.112], [0.327, 0.566, 21.954], [7.046, 7.565, 23.324], [5.894, 2.316, 23.764], [4.455, 2.314, 22.244], [3.086, 9.307, 23.706], [9.546, 9.722, 19.86], [0.642, 5.816, 23.77], [9.968, 4.116, 18.027], [5.895, 5.819, 23.764], [4.599, 7.608, 18.441], [9.397, 0.951, 17.821], [7.047, 4.066, 23.33], [3.085, 5.81, 23.718], [3.765, 9.322, 20.192], [0.328, 4.064, 21.957], [9.712, 2.316, 22.236], [3.006, 7.459, 19.76], [3.049, 0.564, 21.759], [5.575, 4.064, 21.948], [3.086, 2.306, 23.723], [4.155, 8.669, 16.081], [9.713, 5.816, 22.232], [4.33, 5.785, 20.112], [0.643, 2.313, 23.774], [7.262, 4.817, 17.818], [1.516, 5.907, 16.683], [4.313, 2.262, 20.059], [1.434, 0.44, 18.462], [4.728, 1.391, 14.395], [0.344, 6.063, 18.486], [6.086, 1.275, 16.088], [2.493, 7.613, 15.66], [5.576, 7.562, 21.938], [4.458, 5.812, 22.243], [3.052, 7.552, 21.758], [8.334, 2.32, 23.702], [10.584, 9.425, 18.046], [7.126, 2.459, 18.929], [1.261, 8.747, 16.538], [1.795, 7.561, 23.343], [1.793, 4.061, 23.35], [8.302, 4.066, 21.745], [0.025, 9.118, 12.364], [2.284, 4.005, 15.973], [8.302, 0.57, 21.744], [7.043, 0.566, 23.327], [9.498, 2.368, 20.06], [3.132, 0.668, 19.622], [8.334, 9.316, 23.694], [3.186, 3.938, 19.603], [1.77, 2.407, 20.063], [8.155, 0.68, 19.566], [3.05, 4.054, 21.766], [0.644, 9.314, 23.771], [4.459, 9.312, 22.236], [1.947, 5.595, 19.566], [1.795, 0.562, 23.345], [1.242, 7.972, 19.038], [0.33, 7.566, 21.949], [8.31, 4.157, 19.555], [5.895, 9.316, 23.757], [8.334, 5.82, 23.696], [6.743, 7.355, 17.527], [8.305, 7.564, 21.742], [6.965, 10.114, 18.324], [6.9, 5.642, 20.114], [5.573, 0.566, 21.942], [0.484, 2.303, 18.584], [6.204, 3.192, 17.014], [5.486, 6.97, 14.508], [9.403, 4.077, 16.074], [5.368, 9.183, 17.446], [9.172, 6.058, 13.756], [6.797, 9.216, 15.904], [5.638, 2.441, 13.061], [5.921, 4.519, 15.461], [9.271, 4.245, 13.889], [4.201, 9.408, 11.747], [0.623, 3.17, 15.386], [5.715, 10.147, 13.822], [8.082, 2.683, 16.377], [9.662, 5.627, 20.06], [8.76, 0.892, 14.619], [9.165, 9.466, 16.446], [3.436, 5.554, 15.028], [10.011, 2.272, 13.815], [8.251, 7.777, 16.434], [8.026, 0.701, 16.212], [9.473, 7.492, 17.862], [3.797, 2.736, 15.564], [5.845, 5.922, 18.687], [8.925, 6.055, 15.743], [8.143, 7.835, 14.276], [6.356, 8.452, 13.783]]}, "run_times": ["melt and quench of 2 cells with the learned potential PET-MAD, 64 runs (169 atoms): 2,224 to 4,476 s each on 4 vCPUs (AMD EPYC, Intel Xeon).", "r²SCAN relaxation, 128 runs (169 atoms): 119 to 1,225 s each on 16 vCPUs (AMD EPYC, Intel Xeon).", "HSE06 single point, 4 runs (169 atoms): 440 to 830 s each on 16 vCPUs (AMD EPYC, Intel Xeon)."]}